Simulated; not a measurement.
{"formula": "Ta2Nb2Rh", "space_group": "I4/mmm", "property": "Bader charges", "method": {"name": "r²SCAN, with Bader's analysis of the density", "program": "our DFT code", "known_error": "In our tests on over 100 crystals, our DFT code's and VASP's mean charges of an element differed by 0.01 e in the median, and by about 0.3 e at most, in perchlorates, where our DFT code's match a calculation with all the electrons."}, "notes": ["A Bader charge is not an oxidation state: in a salt it's usually smaller, and in an alloy it also counts how the atoms share the space.", "Our own script averages the atoms' charges, and gives any maximum of the density on a bond between two like atoms of a non-metal or metalloid to those atoms.", "Electrons between the atoms, as in an electride, count as an atom's unless the density has a maximum there.", "The values leave out spin–orbit coupling."], "values": {"mean_charges_e": {"Ta": 0.54, "Nb": 0.13, "Rh": -1.35}, "mean_basin_volumes_Å3": {"Ta": 16.5, "Nb": 16.6, "Rh": 19.3}}, "structure": {"cell": {"a": 3.256, "c": 16.116}, "sites": [["Ta", "4e", 0, 0, 0.4033], ["Nb", "4e", 0, 0, 0.2003], ["Rh", "2a", 0, 0, 0]], "relaxed_in": "r²SCAN", "starting_structure": "a calculated one from the Alexandria database"}, "ground_state": {"method": "r²SCAN", "program": "our DFT code", "energy_above_hull_meV_per_atom": 35, "magnetic_order": "none"}, "run_times": {"this_property": ["Our DFT code, r²SCAN single point with Bader charges (5 atoms, 1,125 k-points): 17 s on 4 vCPUs (AMD EPYC)."]}}